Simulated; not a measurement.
{"step": "SiHCl3* → SiHCl2* + Cl*", "face": "CsCl-type RuSi(110)", "about": "Part of a network of reactions for the thermal atomic layer deposition of RuSi on itself. The slab was cut from the crystal at rev-vdW-DF2's lattice (a = 2.931 Å), and is 6.3 Å thick, with its lowest 50% of atoms held and Ru and Si outermost. In rev-vdW-DF2 it had the lowest surface energy of 8 endings of 5 low-index faces that aren't polar, each in its smallest cell, at chemical potentials midway between those of the film's equilibria with its two neighbouring solids. In rev-vdW-DF2's tests of this slab with Cl, CO and an adatom, a finer k-mesh than the energies' moved an energy of adsorption by up to 0.03 eV (1.5%), a wider cell (where the site was the same) by 0.02 eV (1.1%), and more held layers by 0.04 eV (2.2%), where the percentages are of those energies' mean size. The film is taken to be this form of the crystal, though it may grow in another, or be amorphous.", "method": "Plane-wave PAW DFT in our DFT code. rev-vdW-DF2 made the structures and vibrations, from starts that learned potentials proposed, and r²SCAN+rVV10, optB88-vdW and RPBE are single points on those structures. optB88-vdW is close kin to rev-vdW-DF2, so their agreement shows little, and RPBE has no dispersion, so it binds large fragments too weakly. A star marks what is adsorbed. Each fragment is alone in its cell on a clean face, where a film that grows is crowded and rough. Energies are electronic, with no zero-point energy unless they say so. The slab is Ru32Si32, with its lowest 32 atoms held, in a cell of 0.97 nm² by 25 Å, with a dipole correction. Its k-mesh is 2×2 shifted for structures and 3×3 for energies, which are extrapolated from a Gaussian smearing of 0.2 eV. Each energy had a search for lower electronic states. rev-vdW-DF2's also tested for a magnet, and the other methods have spin only where it found one. Wavenumbers are with the slab held still, so by the reduced mass the stretch of a bond to one of its atoms is too low, by up to about half where that atom is much the lighter. Reactants and products are each at their lowest found, and apart, from runs that aren't among those timed here. For a metal complex that any cycle doses, a whole silane, H2, O2, O3 and N2O, that is only among the forms in which it lands from the gas. Free molecules and solids were relaxed in rev-vdW-DF2 too, in cells and meshes of their own, and each method has one cutoff for them and the slab. Atoms count as bonded within 1.22 times the sum of their covalent radii plus 0.1 Å, and hollows of different stacking aren't told apart.", "search": "The learned potential PET-MAD began 18 scans and 40 guesses with the bonds half made, and refined the lowest, which it also tried at 24 other places. Another learned potential climbed from 32 copies of the lowest tops. DFT tried 2 of the lowest paths, and a lower one may exist. Moves between sites and conformers are taken to be faster than the step. One calculator jumped between all these structures, which is the likely cause of any warning on its trajectory's energy.", "known_errors": ["Against 15 barriers of small molecules on Ru, Rh, Ir and NiAl, derived from measurements (three are those of functionals that match molecular beams, one of them RPBE), the mean absolute error was 0.41 eV (46% of the mean size) in rev-vdW-DF2, 0.50 (55%) in r²SCAN+rVV10, 0.35 (39%) in optB88-vdW and 0.16 (18%) in RPBE. On average rev-vdW-DF2 put the 7 from the gas 0.56 eV (77%) too low, the 5 splittings on the surface 0.29 eV (31%) too low and the 3 recombinations 0.28 eV (22%) too high. In rev-vdW-DF2, 29 differences between them of over 0.2 eV (0.87 on average) were 58% off, and 86% had the right sign. So rev-vdW-DF2 missed our pass mark (0.2 eV and 25%, with differences under 50% off and 85% right in sign). RPBE met it. Trends between faces are barely tested. No measured case had a halogen, a precursor or a large ligand, or was on Mo or a silicide.", "A random 162 steps were searched again on PET-MAD alone, about three times as hard and from another seed. In rev-vdW-DF2 its top was over 0.1 eV lower (about 14% of a typical barrier) in 24, and that much higher in 11. Only 10 of the lower ones were converged saddles that lead to the products, and those were at most 0.5 eV lower.", "As a test of the program alone, VASP made r²SCAN+rVV10 single points on the same structures for 1099 steps of smaller fragments without spin. Its barriers differed from our DFT code's by a mean 0.004 eV (0.6% of their mean size), and by at most 0.03."], "outcome": "The top is a saddle that was converged on DFT's forces, with a negative curvature along its mode. DFT relaxations from its two sides gave the structures before and after it. Those could stop at 0.05 eV/Å, so either may be a shelf and no true minimum. It's the highest point of a path of several stages, not all of which DFT followed. The reactants are still whole on both sides of this saddle, so it only changes how they're bound. A further search went on from there towards the products, and its top lies 0.45 eV lower in rev-vdW-DF2.", "top_above_the_reactants_eV": {"rev-vdW-DF2": 0.62, "r²SCAN+rVV10": 0.69, "optB88-vdW": 0.66, "RPBE": 0.96, "range": "0.34 eV, 46% of their mean size (0.07 eV without RPBE)"}, "top_above_the_free_molecule_eV": {"rev-vdW-DF2": 0.23, "r²SCAN+rVV10": 0.17, "optB88-vdW": 0.23, "RPBE": 1.49, "range": "1.32 eV, 249% of their mean size (0.06 eV without RPBE)", "signs": "agree"}, "reaction_energy_eV": {"rev-vdW-DF2": -1.06, "r²SCAN+rVV10": -1.02, "optB88-vdW": -0.92, "RPBE": -0.87, "range": "0.19 eV, 20% of their mean size (0.14 eV without RPBE)", "signs": "agree"}, "rates": {"about": "By transition-state theory, at kT/h over the highest in free energy of the top and the two sides, with no tunnelling, diffusion or count of equivalent paths. Where two fragments meet, a constant is per site, and is to be multiplied by both coverages. The adsorbate's atoms vibrate harmonically on a rigid slab, with imaginary modes and those under 50 cm⁻¹ raised to that, which understates the entropy of what is loosely bound.", "°C": [200, 300, 400], "forward": {"rev-vdW-DF2_zero_point_change_to_the_top_eV": -0.02, "rev-vdW-DF2_prefactor_over_the_top_at_300_°C_per_s": "1.3e+12", "log10_rate_constant_per_s": {"rev-vdW-DF2": [5.8, 6.9, 7.7], "r²SCAN+rVV10": [5.0, 6.3, 7.2], "optB88-vdW": [5.3, 6.5, 7.4], "RPBE": [2.1, 3.9, 5.1], "range": [3.7, 3.0, 2.6], "range_without_RPBE": [0.8, 0.6, 0.5]}}, "backward": {"rev-vdW-DF2_zero_point_change_to_the_top_eV": 0.03, "rev-vdW-DF2_prefactor_over_the_top_at_300_°C_per_s": "3.6e+12", "log10_rate_constant_per_s": {"rev-vdW-DF2": [-5.6, -2.4, -0.2], "r²SCAN+rVV10": [-5.9, -2.7, -0.4], "optB88-vdW": [-4.5, -1.5, 0.6], "RPBE": [-7.2, -3.7, -1.3], "range": [2.7, 2.2, 1.9], "range_without_RPBE": [1.4, 1.2, 1.0]}}, "from_the_gas": {"about": "Of an ideal gas that is trapped at every collision, and then either leaves or takes this step, on 15 sites a nm².", "collisions_per_site_and_s_at_10_Pa": [6900.0, 6300.0, 5800.0], "log10_chance_per_collision": {"rev-vdW-DF2": [-6.7, -6.1, -5.6], "r²SCAN+rVV10": [-6.0, -5.5, -5.2], "optB88-vdW": [-6.8, -6.1, -5.7], "RPBE": [-20.1, -17.2, -15.1], "range": [14.1, 11.7, 9.9], "range_without_RPBE": [0.8, 0.6, 0.5]}}}, "in_rev-vdW-DF2": {"apart": {"SiHCl3*": "Cl to 1 Ru (×2)", "Cl*": "Cl to 2 Ru", "SiHCl2*": "Si to 2 Ru; H to 1 Ru"}, "along_the_path": {"before": {"eV_against_the_top_on_the_structures_mesh": -0.62, "parting_Cl1–Si2_Å": 2.03, "bonded": "Cl to 1 Ru"}, "top": {"eV_against_the_top_on_the_structures_mesh": 0.0, "parting_Cl1–Si2_Å": 2.15, "bonded": "Cl to 1 Ru (×3)"}, "after": {"eV_against_the_top_on_the_structures_mesh": -0.76, "parting_Cl1–Si2_Å": 2.39, "bonded": "Cl to 1 Ru (×3); Si to 1 Si"}}, "at_the_top": {"bonds_to_the_slab_Å": {"Cl1–Ru(s)": [2.81], "Cl4–Ru(s)": [2.63], "Cl5–Ru(s)": [2.74]}, "own_bonds_Å": {"Cl1–Si2": 2.15, "Si2–H3": 1.48, "Si2–Cl4": 2.14, "Si2–Cl5": 2.09}, "bader_charge_e": -0.17, "bader_charges_e": {"Cl1": -0.69, "Si2": 2.51, "H3": -0.61, "Cl4": -0.68, "Cl5": -0.71}, "work_function_eV": {"clean": 5.14, "with_it": 4.52}, "d_band_centre_of_the_bonded_atoms_when_clean_eV": -1.33, "largest_move_of_a_slab_atom_Å": 0.13, "wavenumbers_cm-1": "152i 42 53 62 89 91 120 151 170 313 454 483 725 825 2192", "structure_Å": "Cl1 0.00 0.00 2.61; Si2 2.05 -0.54 2.94; H3 2.07 -0.37 4.41; Cl4 3.92 0.41 2.50; Cl5 2.39 -2.58 2.64; Ru(s) -0.76 0.18 -0.08; Ru(s) 4.40 0.14 -0.07; Ru(s) 2.60 -2.20 -0.06"}}, "notes": ["SiHCl3* is taken as it lands from the gas, with no full bond from its Si to the slab. A form with one may be much lower, and may be the one in which it lands on another face.", "In RPBE the reactant lies above the free molecule at this structure, so that method's rates here mean little."], "doubts": ["Some of these results are doubtful; see the notes after them."], "notes_on_the_results": {"doubts": ["On PET-MAD the molecule broke as it landed in 36 of 112 tries, so it probably also has a faster way to split than this one."]}, "run_times": ["a search for a fragment's poses with the learned potential PET-MAD (69 atoms): 406 s on 16 vCPUs (AMD EPYC).", "a search for a step's saddles with the learned potential PET-MAD, 2 runs (69 atoms): 978 to 1,872 s each on 16 vCPUs (AMD EPYC).", "rev-vdW-DF2 search for a saddle and its ends in our DFT code, with the learned potential PET-MAD choosing the steps, 3 runs (69 atoms): 346 to 900 s each on 16 vCPUs (AMD EPYC).", "rev-vdW-DF2 relaxation of a slab in our DFT code (64 atoms): 22 s on 16 vCPUs (AMD EPYC).", "rev-vdW-DF2 single point on a slab in our DFT code, with a search for lower electronic states, 3 runs (64 to 69 atoms): 13 to 266 s each on 16 vCPUs (AMD EPYC).", "r²SCAN+rVV10 single point on a slab in our DFT code, with a search for lower electronic states, 2 runs (64 to 69 atoms): 79 to 313 s each on 16 vCPUs (AMD EPYC, Intel Xeon).", "optB88-vdW single point on a slab in our DFT code, with a search for lower electronic states, 2 runs (64 to 69 atoms): 22 to 47 s each on 16 vCPUs (AMD EPYC).", "RPBE single point on a slab in our DFT code, with a search for lower electronic states, 2 runs (64 to 69 atoms): 19 to 36 s each on 16 vCPUs (AMD EPYC).", "searches for saddles and their ends with a learned potential, and not DFT (69 atoms): 14 s on one shared H100.", "rev-vdW-DF2 force constants of an adsorbate by finite differences in our DFT code (69 atoms): 379 s on 16 vCPUs (AMD EPYC)."]}